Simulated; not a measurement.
{"formula": "Rh2Te3", "space_group": "R-3c", "property": "plasma frequency and Fermi velocity", "method": {"name": "r²SCAN", "program": "The DFT code and BoltzTraP2 26.3.1", "known_error": "In our tests on 28 metals, its plasma frequencies missed the measured ones by 13% in the median and were mostly too high, most of all in the magnets Fe and FeSn, at 1.7 and 2.6 times the measured."}, "notes": ["BoltzTraP2 interpolated the bands from 288 irreducible k-points. The sums over the Fermi surface are at 300 K, without spin–orbit coupling. The plasma frequency is Drude's, unscreened. All electrons are taken to have one mean free path λ, which isn't calculated. Correlations that make electrons heavier are left out."], "structure": {"cell": {"a": 6.778, "c": 17.481}, "sites": [["Rh", "12c", 0, 0, 0.1489], ["Te", "18e", 0.3021, 0, 0.25]], "relaxed_in": "r²SCAN", "starting_structure": "a calculated one, made by putting other elements into a structure from the Materials Project or the Crystallography Open Database and relaxing it with the learned potential PET-OMat"}, "values": {"plasma_frequency_eV": 1.97, "rms_fermi_velocity_1e5_m_per_s": 3.35, "resistivity_times_mean_free_path_1e-16_ohm_m2": 45.0, "lowest_plasma_frequency_eV": 1.96, "highest_plasma_frequency_eV": 1.97, "resistivity_times_mean_free_path_along_best_axis_1e-16_ohm_m2": 44.9, "resistivity_times_mean_free_path_along_worst_axis_1e-16_ohm_m2": 45.1}, "ground_state": {"method": "r²SCAN", "program": "dft", "energy_above_hull_meV_per_atom": 11, "magnetic_order": "none"}, "notes_on_the_results": {"notes": ["The plasma frequency is 1.96 eV in the ab plane and 1.97 along c, with a root mean square of 1.97. On their own k-mesh, these sums have 0.31 states per eV and atom at the Fermi level.", "The resistivity times λ is 45.1 × 10⁻¹⁶ Ω m² in the ab plane and 44.9 along c, with a harmonic mean of 45.0.", "The remaining notes are on the crystal's structure and ground state.", "Another structure of this formula, one built by analogy with a form of Rh₂Se₃, in space group Pbcn, lies 9 meV per atom below the crystal."]}, "run_times": {"this_property": ["r²SCAN single point with band energies (10 atoms, 6×6×6 k-mesh, bands at 44 k-points): 23 s on 4 vCPUs (AMD EPYC).", "r²SCAN single point with band energies, 4 runs (10 atoms, 6×6×6 k-mesh): from 9 s (bands at 111 k-points) to 21 s (bands at 320 k-points) on 16 vCPUs (AMD EPYC), summing to 67 s.", "BoltzTraP2, band interpolation and Boltzmann transport, 3 runs (10 atoms, 5 bands): from 3 s (44 irreducible k-points) to 4 s (288 irreducible k-points) on 4 vCPUs (AMD EPYC), summing to 11 s.", "Together these used 20 vCPU-minutes."]}}